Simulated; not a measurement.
{"formula": "Ti8MoBi2", "space_group": "C2/m", "property": "relaxed structure and formation energy", "method": {"name": "r²SCAN", "program": "dft", "known_error": "On alloys and other crystals with few anions or none in our tests, it missed measured formation enthalpies by 0.05 eV per atom and volumes by 1.5% on average. Its competing phases and elements may have used any of our builds. Put on one zero, their energies agreed within 0.13 meV per atom in nine of ten, but about one magnetic run in fifty ended in another state."}, "notes": ["The values with spin–orbit coupling rest on a further run, with no atom moved and the spins started along c. All the others leave it out. In our tests on four compounds of Pb, formation energies lay 0.12 eV per atom below measured enthalpies on average without the coupling, and 0.03 below with it.", "The hull is built from a list of measured and predicted phases of these elements, in the same method. Most of those were relaxed by a learned potential and then loosely by DFT, which in a few left the potential's cell as it was.", "In our tests the cohesive energies of 22 transition metals missed by 0.4 eV per atom on average, and a compound carries its elements' errors in proportion.", "Without spin–orbit coupling, which lowers free atoms of Tl, Pb, Bi and Po, the cohesive energy is too high.", "The states at the Fermi level are averaged over about 0.1 eV.", "A label such as Ti1 counts that element's sites, in the structure's order.", "The formation energy is relative to ω-Ti (lower in r²SCAN than its usual form), bcc Mo and rhombohedral Bi.", "Our list of phases has no other structure of this formula, so none was compared.", "r²SCAN can give a metal moments that are too large, or that the real one lacks, and can choose the wrong order."], "values": {"formation_energy_eV_per_atom": -0.08, "energy_above_hull_meV_per_atom": 81, "cohesive_energy_eV_per_atom": 4.41, "band_gap_eV": 0.0, "states_at_fermi_level_per_eV_per_atom": 0.6, "unenhanced_sommerfeld_coefficient_mJ_per_K2_per_mol_of_atoms": 1.41, "density_g_per_cm3": 7.26, "volume_Å3_per_atom": 18.64, "magnetic_order": "antiferromagnetic", "kind_of_order_is_decided_in_this_method": true, "net_moment_μB_per_formula_unit": 0.0, "formation_energy_with_spin_orbit_eV_per_atom": -0.056, "band_gap_with_spin_orbit_eV": 0.0, "states_at_fermi_level_with_spin_orbit_per_eV_per_atom": 0.6, "dimensions_of_bonding": 3, "is_polar": false, "nearest_neighbours_Å": {"Ti–Mo": 2.42, "Ti–Ti": 2.69, "Ti–Bi": 2.94}, "neighbours": {"Ti1": "1 Mo at 2.49 Å, 7 Ti at 2.82 to 3.42 Å and 3 Bi (2 at 2.94 and 1 at 3.28 Å)", "Ti2": "1 Mo at 2.42 Å, 7 Ti at 2.86 to 3.39 Å and 3 Bi (1 at 2.95 and 2 at 2.97 Å)", "Ti3": "7 Ti at 2.69 to 3.17 Å, 4 Bi (1 at 3.06, 2 at 3.10 and 1 at 3.28 Å) and 2 Mo at 3.29 Å", "Ti4": "8 Ti at 2.69 to 3.15 Å, 2 Mo at 2.86 Å and 2 Bi at 2.95 and 3.16 Å", "Mo": "12 Ti (4 at 2.42 to 2.49, 4 at 2.86 and 4 at 3.29 Å)", "Bi": "12 Ti at 2.94 to 3.28 Å [distorted anticuboctahedron]"}, "shortest_distances_of_other_pairs_Å": {"Bi–Bi": 3.97}, "lowest_mixture_of_other_formulas": [{"formula": "Ti3Bi", "space_group": "C2/m", "share_of_atoms": 0.727, "formation_energy_eV_per_atom": -0.189, "structure_is_from": "our own calculations"}, {"formula": "Ti2Mo", "space_group": "C2/m", "share_of_atoms": 0.273, "formation_energy_eV_per_atom": -0.087, "structure_is_by_analogy": true}], "energy_above_that_mixture_meV_per_atom": 81}, "structure": {"cell": {"a": 14.575, "b": 4.77, "c": 6.293, "beta": 110.36}, "sites": [["Ti", "4i", 0.0988, 0, 0.4127], ["Ti", "4i", 0.1442, 0, 0.893], ["Ti", "4i", 0.3344, 0, 0.8327], ["Ti", "4i", 0.4954, 0, 0.2462], ["Mo", "2a", 0, 0, 0], ["Bi", "4i", 0.3086, 0, 0.3295]], "relaxed_in": "r²SCAN", "before_relaxation": {"source": "a calculated one from the Alexandria database", "space_group": "C2/m", "cell": {"a": 14.503, "b": 4.772, "c": 6.355, "beta": 111.3}, "sites": [["Ti", "4i", 0.1036, 0, 0.4076], ["Ti", "4i", 0.1433, 0, 0.8824], ["Ti", "4i", 0.3375, 0, 0.8368], ["Ti", "4i", 0.4946, 0, 0.2531], ["Mo", "2a", 0, 0, 0], ["Bi", "4i", 0.3067, 0, 0.3284]]}}, "notes_on_the_results": {"notes": ["DFT reaches this structure both by itself and after a learned potential has taken the relaxation's first steps. No distortion of lower symmetry was looked for, except any that an order of spins or orbitals brings, so the crystal may be unstable against one."]}, "run_times": {"relaxation_and_ground_state": ["The learned potential PET-MAD, first guess at the structure, which DFT may not use (11 atoms): 13 s on 4 vCPUs (AMD EPYC).", "r²SCAN single point, 3 runs (11 atoms): from 20 s (243 k-points, light settings) to 26 s (48 k-points, spin-polarised) on 4 vCPUs (AMD EPYC), summing to 68 s.", "r²SCAN single point, 18 runs (spin-polarised): from 13 s (11 atoms, 243 k-points, light settings) to 54 s (11 atoms, 480 k-points) on 16 vCPUs (AMD EPYC), summing to 9.8 min.", "r²SCAN relaxation, 4 runs (spin-polarised): from 27 s (11 atoms, 72 k-points, 6 steps) to 66 s (11 atoms, 200 k-points, 8 steps) on 16 vCPUs (AMD EPYC), summing to 3.5 min.", "r²SCAN single point with band energies (22 atoms, 240 k-points, bands at 178 k-points, spin-polarised): 83 s on 16 vCPUs (AMD EPYC).", "r²SCAN single point with density of states (22 atoms, 54 k-points, 432-point k-mesh for the density of states, spin-polarised): 47 s on 16 vCPUs (AMD EPYC).", "r²SCAN+SOC single point with density of states (22 atoms, 54 k-points, 432-point k-mesh for the density of states): 4.3 min on 16 vCPUs (AMD EPYC).", "Together these used 5.4 vCPU-hours."]}}